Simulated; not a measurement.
{"series": "Core levels after adsorption of thiophene on Ru(0001)", "what_changes": "how the surface is ended", "about": "These values are gathered from the members' own records, and the series may have further members that aren't given here. A pair of members is compared in the methods that have both. The methods disagree on it if two put it in opposite orders, each by more than any stated margin, and it's otherwise too close to tell if one is within that margin. Signs are counted likewise. A percentage is null where the mean size is within the margin. Agreement between methods doesn't show that they're right.", "quantities": [{"quantity": "S 2p3/2 binding energy from the Fermi level, in eV", "methods_and_checks": ["Plane-wave PAW DFT in VASP 6.6.1, as the difference of total energies with and without a core hole, corrected on a surface for the hole's periodic images. Each functional takes the same structure, which r²SCAN+rVV10 in our DFT code relaxed, mostly from a learned potential's proposal. Each element's binding energies are tied to one measured line, so the functionals' agreement on their size shows little, and it's their changes between members that test them. The runs have a frozen core, and on our test molecules r²SCAN's 2p shifts of Al, Si, P and S were on average 6 to 7% larger than all-electron PySCF's, by up to 0.6 eV, and some metals' were off by as large a share or more. A small shift whose initial- and final-state parts nearly cancel can be off by a larger one. A member with unlike atoms of an element gives the sort that its note names. Unless the quantity names an element, that atom can be of another element from one member to the next, as the one that binds comes first. Outside metals each face has its own zero, its vacuum level, so a change of binding energy between faces includes that of their potentials, and spectra wouldn't show it as it stands. Members can differ in their site and coverage, and their own records have the known errors."], "members": [{"member": "bare Ru(0001)", "note": "2p3/2 of S in thiophene, bonded to 2 C, and to Ru of the surface; its sort is unchecked against measurements", "r²SCAN": 163.39, "RPBE": 163.42, "PBEsol": 163.44}, {"member": "Ru(0001), with a quarter layer of O in hcp hollows (2×2)", "note": "2p3/2 of S in thiophene, bonded to 2 C, and to Ru of the surface; its own record has a doubt; its sort is unchecked against measurements", "r²SCAN": 162.41, "RPBE": 162.47, "PBEsol": 162.51}], "agreement": {"margin": 0.1, "all methods": {"on_each_member's_sign": {"agree": 2, "disagree": 0}, "on_each_pair's_order": {"agree": 1, "disagree": 0}}, "RPBE against r²SCAN": {"on_each_member's_sign": {"agree": 2, "disagree": 0}, "on_each_pair's_order": {"agree": 1, "disagree": 0}, "mean_difference": 0.045, "mean_absolute_difference_as_percent_of_the_mean_size": 0.0, "mean_absolute_difference_in_changes_between_members_as_percent_of_their_mean_size": 3.1}, "PBEsol against r²SCAN": {"on_each_member's_sign": {"agree": 2, "disagree": 0}, "on_each_pair's_order": {"agree": 1, "disagree": 0}, "mean_difference": 0.075, "mean_absolute_difference_as_percent_of_the_mean_size": 0.0, "mean_absolute_difference_in_changes_between_members_as_percent_of_their_mean_size": 5.1}}}, {"quantity": "shift from free thiophene's S bonded to 2 C, in eV", "methods_and_checks": ["Plane-wave PAW DFT in VASP 6.6.1, as the difference of total energies with and without a core hole, corrected on a surface for the hole's periodic images. Each functional takes the same structure, which r²SCAN+rVV10 in our DFT code relaxed, mostly from a learned potential's proposal. Each element's binding energies are tied to one measured line, so the functionals' agreement on their size shows little, and it's their changes between members that test them. The runs have a frozen core, and on our test molecules r²SCAN's 2p shifts of Al, Si, P and S were on average 6 to 7% larger than all-electron PySCF's, by up to 0.6 eV, and some metals' were off by as large a share or more. A small shift whose initial- and final-state parts nearly cancel can be off by a larger one. A member with unlike atoms of an element gives the sort that its note names. Unless the quantity names an element, that atom can be of another element from one member to the next, as the one that binds comes first. Outside metals each face has its own zero, its vacuum level, so a change of binding energy between faces includes that of their potentials, and spectra wouldn't show it as it stands. Members can differ in their site and coverage, and their own records have the known errors."], "members": [{"member": "bare Ru(0001)", "note": "2p3/2 of S in thiophene, bonded to 2 C, and to Ru of the surface; counted from free thiophene's S bonded to 2 C; its sort is unchecked against measurements", "r²SCAN": -1.4, "RPBE": -1.5, "PBEsol": -1.28}, {"member": "Ru(0001), with a quarter layer of O in hcp hollows (2×2)", "note": "2p3/2 of S in thiophene, bonded to 2 C, and to Ru of the surface; counted from free thiophene's S bonded to 2 C; its own record has a doubt; its sort is unchecked against measurements", "r²SCAN": -2.22, "RPBE": -2.29, "PBEsol": -2.08}], "agreement": {"margin": 0.1, "all methods": {"on_each_member's_sign": {"agree": 2, "disagree": 0}, "on_each_pair's_order": {"agree": 1, "disagree": 0}}, "RPBE against r²SCAN": {"on_each_member's_sign": {"agree": 2, "disagree": 0}, "on_each_pair's_order": {"agree": 1, "disagree": 0}, "mean_difference": -0.085, "mean_absolute_difference_as_percent_of_the_mean_size": 4.7, "mean_absolute_difference_in_changes_between_members_as_percent_of_their_mean_size": 3.7}, "PBEsol against r²SCAN": {"on_each_member's_sign": {"agree": 2, "disagree": 0}, "on_each_pair's_order": {"agree": 1, "disagree": 0}, "mean_difference": 0.13, "mean_absolute_difference_as_percent_of_the_mean_size": 7.2, "mean_absolute_difference_in_changes_between_members_as_percent_of_their_mean_size": 2.4}}}, {"quantity": "C 1s binding energy from the Fermi level, in eV", "methods_and_checks": ["Plane-wave PAW DFT in VASP 6.6.1, as the difference of total energies with and without a core hole, corrected on a surface for the hole's periodic images. Each functional takes the same structure, which r²SCAN+rVV10 in our DFT code relaxed, mostly from a learned potential's proposal. Each element's binding energies are tied to one measured line, so the functionals' agreement on their size shows little, and it's their changes between members that test them. The runs have a frozen core, and on our test molecules r²SCAN's 2p shifts of Al, Si, P and S were on average 6 to 7% larger than all-electron PySCF's, by up to 0.6 eV, and some metals' were off by as large a share or more. A small shift whose initial- and final-state parts nearly cancel can be off by a larger one. A member with unlike atoms of an element gives the sort that its note names. Unless the quantity names an element, that atom can be of another element from one member to the next, as the one that binds comes first. Outside metals each face has its own zero, its vacuum level, so a change of binding energy between faces includes that of their potentials, and spectra wouldn't show it as it stands. Members can differ in their site and coverage, and their own records have the known errors."], "members": [{"member": "bare Ru(0001)", "note": "1s of C in thiophene, bonded to H and 2 C, and to Ru of the surface; its sort is unchecked against measurements", "r²SCAN": 284.4, "RPBE": 284.41, "PBEsol": 284.5}, {"member": "Ru(0001), with a quarter layer of O in hcp hollows (2×2)", "note": "1s of C in thiophene, bonded to H, C and S, and to Ru of the surface; its own record has a doubt; its sort is unchecked against measurements", "r²SCAN": 284.04, "RPBE": 284.09, "PBEsol": 284.2}]}, {"quantity": "shift from free thiophene's C bonded to H and 2 C, in eV", "methods_and_checks": ["Plane-wave PAW DFT in VASP 6.6.1, as the difference of total energies with and without a core hole, corrected on a surface for the hole's periodic images. Each functional takes the same structure, which r²SCAN+rVV10 in our DFT code relaxed, mostly from a learned potential's proposal. Each element's binding energies are tied to one measured line, so the functionals' agreement on their size shows little, and it's their changes between members that test them. The runs have a frozen core, and on our test molecules r²SCAN's 2p shifts of Al, Si, P and S were on average 6 to 7% larger than all-electron PySCF's, by up to 0.6 eV, and some metals' were off by as large a share or more. A small shift whose initial- and final-state parts nearly cancel can be off by a larger one. A member with unlike atoms of an element gives the sort that its note names. Unless the quantity names an element, that atom can be of another element from one member to the next, as the one that binds comes first. Outside metals each face has its own zero, its vacuum level, so a change of binding energy between faces includes that of their potentials, and spectra wouldn't show it as it stands. Members can differ in their site and coverage, and their own records have the known errors."], "members": [{"member": "bare Ru(0001)", "note": "1s of C in thiophene, bonded to H and 2 C, and to Ru of the surface; counted from free thiophene's C bonded to H and 2 C; its sort is unchecked against measurements", "r²SCAN": -1.0, "RPBE": -1.07, "PBEsol": -0.84}, {"member": "Ru(0001), with a quarter layer of O in hcp hollows (2×2)", "note": "1s of C in thiophene, bonded to H and 2 C, and to Ru of the surface; the mean of 1 at -1.40 and 1 at -0.80 in r²SCAN; counted from free thiophene's C bonded to H and 2 C; its own record has a doubt; its sort is unchecked against measurements", "r²SCAN": -1.1, "RPBE": -1.17, "PBEsol": -0.96}], "agreement": {"margin": 0.1, "all methods": {"on_each_member's_sign": {"agree": 2, "disagree": 0}, "on_each_pair's_order": {"agree": 0, "disagree": 0, "too_close_to_tell": 1}}, "RPBE against r²SCAN": {"on_each_member's_sign": {"agree": 2, "disagree": 0}, "on_each_pair's_order": {"agree": 0, "disagree": 0, "too_close_to_tell": 1}, "mean_difference": -0.07, "mean_absolute_difference_as_percent_of_the_mean_size": 6.7, "mean_absolute_difference_in_changes_between_members_as_percent_of_their_mean_size": 0.0}, "PBEsol against r²SCAN": {"on_each_member's_sign": {"agree": 2, "disagree": 0}, "on_each_pair's_order": {"agree": 0, "disagree": 0, "too_close_to_tell": 1}, "mean_difference": 0.15, "mean_absolute_difference_as_percent_of_the_mean_size": 14.3, "mean_absolute_difference_in_changes_between_members_as_percent_of_their_mean_size": 20.0}}}, {"quantity": "shift from free thiophene's C bonded to H, C and S, in eV", "methods_and_checks": ["Plane-wave PAW DFT in VASP 6.6.1, as the difference of total energies with and without a core hole, corrected on a surface for the hole's periodic images. Each functional takes the same structure, which r²SCAN+rVV10 in our DFT code relaxed, mostly from a learned potential's proposal. Each element's binding energies are tied to one measured line, so the functionals' agreement on their size shows little, and it's their changes between members that test them. The runs have a frozen core, and on our test molecules r²SCAN's 2p shifts of Al, Si, P and S were on average 6 to 7% larger than all-electron PySCF's, by up to 0.6 eV, and some metals' were off by as large a share or more. A small shift whose initial- and final-state parts nearly cancel can be off by a larger one. A member with unlike atoms of an element gives the sort that its note names. Unless the quantity names an element, that atom can be of another element from one member to the next, as the one that binds comes first. Outside metals each face has its own zero, its vacuum level, so a change of binding energy between faces includes that of their potentials, and spectra wouldn't show it as it stands. Members can differ in their site and coverage, and their own records have the known errors."], "members": [{"member": "bare Ru(0001)", "note": "1s of C in thiophene, bonded to H, C and S, and to Ru of the surface; counted from free thiophene's C bonded to H, C and S; its sort is unchecked against measurements", "r²SCAN": -1.22, "RPBE": -1.3, "PBEsol": -1.08}, {"member": "Ru(0001), with a quarter layer of O in hcp hollows (2×2)", "note": "1s of C in thiophene, bonded to H, C and S, and to Ru of the surface; counted from free thiophene's C bonded to H, C and S; its own record has a doubt; its sort is unchecked against measurements", "r²SCAN": -1.47, "RPBE": -1.52, "PBEsol": -1.32}], "agreement": {"margin": 0.1, "all methods": {"on_each_member's_sign": {"agree": 2, "disagree": 0}, "on_each_pair's_order": {"agree": 1, "disagree": 0}}, "RPBE against r²SCAN": {"on_each_member's_sign": {"agree": 2, "disagree": 0}, "on_each_pair's_order": {"agree": 1, "disagree": 0}, "mean_difference": -0.065, "mean_absolute_difference_as_percent_of_the_mean_size": 4.8, "mean_absolute_difference_in_changes_between_members_as_percent_of_their_mean_size": 12.0}, "PBEsol against r²SCAN": {"on_each_member's_sign": {"agree": 2, "disagree": 0}, "on_each_pair's_order": {"agree": 1, "disagree": 0}, "mean_difference": 0.145, "mean_absolute_difference_as_percent_of_the_mean_size": 10.8, "mean_absolute_difference_in_changes_between_members_as_percent_of_their_mean_size": 4.0}}}, {"quantity": "shift from the substrate's own line, of a surface atom that the species has changed, in eV", "methods_and_checks": ["Plane-wave PAW DFT in VASP 6.6.1, as the difference of total energies with and without a core hole, corrected on a surface for the hole's periodic images. Each functional takes the same structure, which r²SCAN+rVV10 in our DFT code relaxed, mostly from a learned potential's proposal. Each element's binding energies are tied to one measured line, so the functionals' agreement on their size shows little, and it's their changes between members that test them. The runs have a frozen core, and on our test molecules r²SCAN's 2p shifts of Al, Si, P and S were on average 6 to 7% larger than all-electron PySCF's, by up to 0.6 eV, and some metals' were off by as large a share or more. A small shift whose initial- and final-state parts nearly cancel can be off by a larger one. A member with unlike atoms of an element gives the sort that its note names. Unless the quantity names an element, that atom can be of another element from one member to the next, as the one that binds comes first. Outside metals each face has its own zero, its vacuum level, so a change of binding energy between faces includes that of their potentials, and spectra wouldn't show it as it stands. Members can differ in their site and coverage, and their own records have the known errors."], "members": [{"member": "bare Ru(0001)", "note": "3d5/2 of surface Ru bonded to 9 Ru, and to 2 C of the species; its sort is unchecked against measurements", "r²SCAN": -0.29, "RPBE": -0.26, "PBEsol": -0.25}, {"member": "Ru(0001), with a quarter layer of O in hcp hollows (2×2)", "note": "3d5/2 of surface Ru bonded to 9 Ru, and to C of the species; its own record has a doubt; its sort is unchecked against measurements", "r²SCAN": -0.42, "RPBE": -0.38, "PBEsol": -0.37}], "agreement": {"margin": 0.1, "all methods": {"on_each_member's_sign": {"agree": 2, "disagree": 0}, "on_each_pair's_order": {"agree": 1, "disagree": 0}}, "RPBE against r²SCAN": {"on_each_member's_sign": {"agree": 2, "disagree": 0}, "on_each_pair's_order": {"agree": 1, "disagree": 0}, "mean_difference": 0.035, "mean_absolute_difference_as_percent_of_the_mean_size": 9.9, "mean_absolute_difference_in_changes_between_members_as_percent_of_their_mean_size": 7.7}, "PBEsol against r²SCAN": {"on_each_member's_sign": {"agree": 2, "disagree": 0}, "on_each_pair's_order": {"agree": 1, "disagree": 0}, "mean_difference": 0.045, "mean_absolute_difference_as_percent_of_the_mean_size": 12.7, "mean_absolute_difference_in_changes_between_members_as_percent_of_their_mean_size": 7.7}}}]}